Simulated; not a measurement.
{"formula": "Mg4RhCu3", "space_group": "P4/mmm", "property": "electric field gradients and quadrupole couplings", "method": {"name": "r²SCAN", "program": "dft", "known_error": "In our tests on 74 crystals, 83 quadrupole couplings of various elements lay typically 10% from the measured ones, and within 25% four times in five, though small ones can be far off."}, "notes": ["The gradients are for atoms at rest. Vzz is the tensor's principal value of largest size. A coupling is the size of eQVzz/h, for the isotope's tabulated quadrupole moment Q (Stone, IAEA, INDC(NDS)-0833, 2021). A site's number counts its element's sites in the structure's order."], "caution": "Some of these results are doubtful; see the notes after them.", "structure": {"cell": {"a": 4.4, "c": 6.21}, "sites": [["Mg", "4i", 0, 0.5, 0.2473], ["Rh", "1a", 0, 0, 0], ["Cu", "1b", 0, 0, 0.5], ["Cu", "1c", 0.5, 0.5, 0], ["Cu", "1d", 0.5, 0.5, 0.5]], "relaxed_in": "r²SCAN", "starting_structure": "a calculated one from the Alexandria database"}, "values": {"sites": {"Mg": {"Vzz_1e21_V_per_m2": -0.54, "asymmetry": 0.98, "isotope": "25Mg", "quadrupole_coupling_size_MHz": 2.59, "highest_NQR_line_MHz": 0.687}, "Rh": {"Vzz_1e21_V_per_m2": -1.62, "asymmetry": 0.0}, "Cu1": {"Vzz_1e21_V_per_m2": -2.09, "asymmetry": 0.0, "Vzz_axis": "along c", "isotope": "63Cu", "quadrupole_coupling_size_MHz": 11.1, "highest_NQR_line_MHz": 5.56}, "Cu2": {"Vzz_1e21_V_per_m2": 2.5, "asymmetry": 0.0, "Vzz_axis": "along c", "isotope": "63Cu", "quadrupole_coupling_size_MHz": 13.3, "highest_NQR_line_MHz": 6.64}, "Cu3": {"Vzz_1e21_V_per_m2": 1.1, "asymmetry": 0.0, "Vzz_axis": "along c", "isotope": "63Cu", "quadrupole_coupling_size_MHz": 5.83, "highest_NQR_line_MHz": 2.91}}}, "ground_state": {"method": "r²SCAN", "program": "dft", "energy_above_hull_meV_per_atom": 59, "magnetic_order": "none"}, "notes_on_the_results": {"notes": ["By Löwdin's projections, Cu1's d orbitals hold 9.86 electrons, and dxy + dx²−y² − (dxz + dyz)/2 − dz² is +0.01, with z along the axis of Vzz; Cu2's d orbitals hold 9.86 electrons, and dxy + dx²−y² − (dxz + dyz)/2 − dz² is 0.00, with z along the axis of Vzz; Cu3's d orbitals hold 9.86 electrons, and dxy + dx²−y² − (dxz + dyz)/2 − dz² is 0.00, with z along the axis of Vzz. These counts move charge from anions to cations, so they compare only between sites with like neighbours, and to about 0.03 electron. A positive imbalance makes Vzz more positive, but uneven p orbitals, which aren't counted, often outweigh it.", "At Mg and Rh, a coarser mesh of k-points may change the gradient by up to a quarter, or by 0.04 × 10²¹ V/m² where it is small.", "Where the asymmetry is near 1, Vzz's sign and axis say little."]}, "run_times": {"this_property": ["r²SCAN single point with electric field gradients (8 atoms, 3,380 k-points): 14 s on 16 vCPUs (AMD EPYC).", "r²SCAN single point with electric field gradients (8 atoms, 1,536 k-points): 25 s on 4 vCPUs (AMD EPYC).", "r²SCAN single point (8 atoms, 720 k-points): 21 s on 4 vCPUs (AMD EPYC).", "Together these used 6.8 vCPU-minutes."]}}